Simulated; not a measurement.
{"formula": "LaSc2Ag2Sn2", "space_group": "R-3m", "property": "Bader charges", "method": {"name": "r²SCAN, with Bader's analysis of the density", "program": "our DFT code", "known_error": "In our tests on over 100 crystals, our DFT code's and VASP's mean charges of an element differed by 0.01 e in the median, and by about 0.3 e at most, in perchlorates, where our DFT code's match a calculation with all the electrons."}, "notes": ["A Bader charge is not an oxidation state: in a salt it's usually smaller, and in an alloy it also counts how the atoms share the space.", "Our own script averages the atoms' charges, and gives any maximum of the density on a bond between two like atoms of a non-metal or metalloid to those atoms.", "Electrons between the atoms, as in an electride, count as an atom's unless the density has a maximum there.", "The values leave out spin–orbit coupling."], "structure": {"cell": {"a": 4.732, "c": 25.979}, "sites": [["La", "3a", 0, 0, 0], ["Sc", "6c", 0, 0, 0.1369], ["Ag", "6c", 0, 0, 0.4444], ["Sn", "6c", 0, 0, 0.2574]], "relaxed_in": "r²SCAN", "starting_structure": "a calculated one from the Alexandria database"}, "values": {"mean_charges_e": {"La": 1.37, "Sc": 1.38, "Ag": -0.9, "Sn": -1.17}, "mean_basin_volumes_Å3": {"La": 26.4, "Sc": 12.8, "Ag": 24.3, "Sn": 33.8}}, "ground_state": {"method": "r²SCAN", "program": "our DFT code", "energy_above_hull_meV_per_atom": 87, "magnetic_order": "none"}, "run_times": {"this_property": ["Our DFT code, r²SCAN single point with Bader charges (7 atoms, 578 k-points): 18 s on 4 vCPUs (AMD EPYC)."]}}